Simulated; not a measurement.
{"formula": "CdGeAs2", "space_group": "I-42d", "property": "the electronic and static permittivities, Born charges and optical vibrations at Γ", "method": {"name": "the dielectric response, starting from the crystal as relaxed in HSE06", "program": "our DFT code", "as_run": ["Our DFT code calculated the response to a field and the vibrations at Γ by perturbation theory in HSE06, for the relaxed crystal. The force constants come from a coarser k-mesh than usual, on which soft polar vibrations come out too soft."], "in_general": "Perturbation theory gives the electronic permittivity and, except in most magnets, the Born charges. Where it can't take the ground state's functional, another stands in. Harmonic vibrations give the ions' part. Against measurements, r²SCAN's electronic permittivity was typically 5% off (HSE06's 2%), at worst 31% high or 66% low, and the top frequency 3%. Across 120 crystals, r²SCAN's static permittivity was typically 4% off below 20, and 21% above. Our DFT code gives the electrons' response and force constants. A repeat uses VASP. Our own scripts take slopes where runs give only forces or Berry phases, impose symmetry and sum rules, find the modes, and apply Gonze and Lee's formulas."}, "caution": "Some of these results are doubtful; see the notes after them.", "structure": {"cell": {"a": 5.984, "c": 11.311}, "sites": [["Cd", "4a", 0, 0, 0], ["Ge", "4b", 0, 0, 0.5], ["As", "8d", 0.2792, 0.25, 0.125]], "relaxed_in": "HSE06", "starting_structure": "a calculated one from the Materials Project"}, "values": {"electronic_permittivity": null, "static_permittivity": null, "refractive_index": null, "birefringence": null, "lowest_optical_vibration_at_Γ_in_cm⁻¹": null, "highest_vibration_at_Γ_without_the_longitudinal_shift_in_cm⁻¹": null, "highest_vibration_at_Γ_with_the_longitudinal_shift_in_cm⁻¹": null}, "notes_on_the_results": {"notes": ["Our DFT code calculated the response to a field and the vibrations at Γ by perturbation theory in HSE06, for the relaxed crystal. The force constants come from a coarser k-mesh than usual, on which soft polar vibrations come out too soft.", "This tool's values are printed only as calculated, and are too unsure to count as results. The response to a field didn't converge with the k-points of our usual mesh, and no finer one was run.", "Electronic permittivity ε∞, with the ions held: 11.41 in the plane of a and b and 12.39 along c, with a mean of 11.73. Well below the gap and above the vibrations, the mean gives a refractive index of 3.426, and the birefringence is 0.142, with the higher index for a field along c.", "Born charges in e, as means over directions: Cd +2.26 (principal values +2.00, +2.40 and +2.40), Ge +1.93, As −2.09.", "Static permittivity, with the ions free and the cell held: 13.9 in the plane of a and b and 14.4 along c, with a mean of 14.1. Of the 2.32 that the ions add to the mean, 0.61 comes from the vibration at 271 cm⁻¹ (kinetic energy 53% Ge and 46% As), 0.45 from that at 156 cm⁻¹ (46% Cd, 30% Ge and 24% As) and 0.41 from that at 201 cm⁻¹ (74% As and 22% Cd). The lowest vibration that adds 0.1 or more is at 96 cm⁻¹ (38% As, 37% Ge and 25% Cd), and adds 0.15. The polar vibrations' mean frequency, weighted by what each adds and taken over inverse squares, is 165 cm⁻¹. That leaves out those under 72 cm⁻¹, which together add only 0.04.", "Optical vibrations at Γ, without the longitudinal shift, in cm⁻¹: 48* (×2), 72*, 74, 96* (×2), 156* (×2), 183, 191, 193, 194* (×2), 201*, 207, 254, 255* (×2), 270*, 271* (×2). Those marked * are infrared-active. The lowest one's kinetic energy is 62% Cd and 32% As, and the highest one's 53% Ge and 46% As. With the field that a long polar wave brings, the highest frequency in any direction is 283 cm⁻¹."], "on_the_method": {"caveats": ["This tool's values are printed only as calculated, and are too unsure to count as results."]}}, "run_times": {"this_calculation": ["Our DFT code, HSE06 DFPT Γ-point phonons with their ground state (8 atoms, 32 k-points): 5.3 min on 16 vCPUs (AMD EPYC).", "Our DFT code, HSE06 single point (8 atoms, 36 k-points): 31 s on 16 vCPUs (AMD EPYC).", "Our DFT code, HSE06 DFPT permittivity and Born charges with their ground state (8 atoms, 36 k-points): 13 min on 16 vCPUs (AMD EPYC).", "Together these used 5.0 vCPU-hours."]}}